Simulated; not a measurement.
{"formula": "MgFe2Mo2O8Cl2", "space_group": "C2/m", "property": "orbital make-up of the electronic states", "method": {"name": "r²SCAN+U (U = 2.5 eV on Fe and 2.7 eV on Mo), with Löwdin's projections of the states", "program": "our DFT code", "known_error": "In our tests on eleven compounds of Cr to Ni, VASP's U, which acts on other orbitals than our DFT code's, gave the d states 1 to 9 points more of the valence edge, in one made the lowest empty state another band's, and moved the d states' centre up by up to 0.4 eV and the anion's p down by up to 0.6 in the five where those were compared, while another choice of orbitals often changes a share by 10 to 60% of itself."}, "notes": ["Our DFT code projects the states on free atoms' orbitals, made orthogonal by Löwdin's method, and our own script averages over energy, so counts and shares are approximate.", "A shell's centre is the mean energy of the middle 80% of its filled states, over all its element's atoms, and its marks are the means around their 10% and 90% points. Its count includes its share of the bonds, so a formally empty shell has one too.", "What a shell has below the lowest energy that is counted, as in the 2s bands of N, O and F, is left out, so its count can be short.", "Energies are from the valence-band top, and states are counted down to −12 eV. A shell may have gaps between its marks, so its centre is a mean and needn't be a level. Weight in a distant band can pull a mark far out, and the centre too.", "The U lowers the filled states of the shell that it acts on and raises the empty ones, so these figures depend on its size.", "The shares of the highest filled and the lowest empty state are means over any states that are degenerate with them. Those within 0.3 eV can differ, since a flatter band nearby can outweigh that state.", "The rest of the states lies in shells that aren't named, such as most elements' outer s, or in no orbital, as between the atoms. Most metals' empty p shells aren't projected on, so their neighbours' counts and shares take in part of that weight.", "The remaining notes are on the crystal's structure and ground state.", "In our tests on oxides, the gap in r²SCAN with a U missed measured ones by 0.5 eV on average, and was about as often too wide as too narrow.", "r²SCAN+U can choose the wrong magnetic order, or give one to a crystal that really has none."], "caution": "The crystal's structure or ground state is in some doubt; see the notes after the results.", "values": {"filled_shells": {"Fe 3d": {"electrons_per_atom": 6.1, "centre_eV": -3.43, "lower_mark_eV": -6.0, "upper_mark_eV": -0.4}, "Mo 4d": {"electrons_per_atom": 3.4, "centre_eV": -5.51, "lower_mark_eV": -6.6, "upper_mark_eV": -3.8}, "O 2p": {"electrons_per_atom": 4.9, "centre_eV": -3.98, "lower_mark_eV": -6.3, "upper_mark_eV": -2.1}, "Cl 3p": {"electrons_per_atom": 5.7, "centre_eV": -2.74, "lower_mark_eV": -4.8, "upper_mark_eV": -1.8}}, "shares_within_0.3_eV_of_the_valence_band_top_percent": {"Fe 3d": 87, "O 2p": 6, "Cl 3p": 4, "Mo 4d": 2, "the rest": 1}, "shares_within_0.3_eV_of_the_conduction_band_bottom_percent": {"Mo 4d": 48, "O 2p": 26, "Fe 3d": 17, "the rest": 8}, "shares_of_the_highest_filled_state_percent": {"Fe 3d": 84, "O 2p": 10, "Cl 3p": 4, "Mo 4d": 1, "the rest": 1}, "shares_of_the_lowest_empty_state_percent": {"Mo 4d": 46, "O 2p": 23, "Fe 3d": 22, "the rest": 9}}, "structure": {"cell": {"a": 9.912, "b": 9.901, "c": 5.118, "beta": 91.63}, "sites": [["Mg", "2a", 0, 0, 0], ["Fe", "4i", 0.2515, 0, 0.3153], ["Mo", "4h", 0, 0.2417, 0.5], ["O", "8j", 0.0809, 0.1356, 0.267], ["O", "8j", 0.1199, 0.343, 0.6609], ["Cl", "4i", 0.2302, 0, 0.8097]], "relaxed_in": "r²SCAN+U (U = 2.5 eV on Fe and 2.7 eV on Mo)", "starting_structure": "a calculated one from the Materials Project"}, "ground_state": {"method": "r²SCAN+U", "program": "our DFT code", "energy_above_hull_meV_per_atom": 17, "magnetic_order": "antiferromagnetic"}, "notes_on_the_results": {"notes": ["The remaining notes are on the crystal's structure and ground state.", "The electrons with a U may settle in several states, and this is the lowest that a search found in this cell."]}, "run_times": {"this_property": ["Our DFT code, r²SCAN+U single point with density of states (30 atoms, 48 k-points, 384-point k-mesh for the density of states, spin-polarised): 3.0 min on 16 vCPUs (Intel Xeon)."]}}